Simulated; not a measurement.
{"formula": "C11H10BrF3N2O3S", "space_group": "P-1", "property": "orbital make-up of the electronic states", "method": {"name": "r²SCAN+rVV10, with Löwdin's projections of the states", "program": "our DFT code", "known_error": "In our tests on 61 crystals, our DFT code and VASP agreed within 0.05 eV on a centre and 1 point on a share nine times in ten, but another choice of orbitals often changes a share by 10 to 60% of itself, and typically moves a centre by 0.1 eV, or by 0.3 for an early metal's d and 0.7 for a metal's p."}, "notes": ["Our DFT code projects the states on free atoms' orbitals, made orthogonal by Löwdin's method, and our own script averages over energy, so counts and shares are approximate.", "A shell's centre is the mean energy of the middle 80% of its filled states, over all its element's atoms, and its marks are the means around their 10% and 90% points. Its count includes its share of the bonds, so a formally empty shell has one too.", "Energies are from the valence-band top, and states are counted down to −12 eV. A shell may have gaps between its marks, so its centre is a mean and needn't be a level. Weight in a distant band can pull a mark far out, and the centre too.", "The shares of the highest filled and the lowest empty state are means over any states that are degenerate with them. Those within 0.3 eV can differ, since a flatter band nearby can outweigh that state.", "The rest of the states lies in shells that aren't named, such as most elements' outer s, or in no orbital, as between the atoms.", "These states are calculated without spin–orbit coupling, which would split Br 4p.", "The remaining notes are on the crystal's structure and ground state.", "In a crystal of molecules, the gap in r²SCAN+rVV10 was typically 35 to 45% narrower than by G₀W₀ in our tests."], "caution": "Some of these results are doubtful; see the notes after them.", "structure": {"cell": {"a": 6.691, "b": 10.369, "c": 10.586, "alpha": 98.01, "beta": 102.77, "gamma": 103.43}, "sites": [["C", "2i", -0.007, 0.1315, 0.3034], ["C", "2i", 0.0207, 0.8269, 0.8167], ["C", "2i", 0.054, 0.3096, 0.182], ["C", "2i", 0.0851, 0.2271, 0.4195], ["C", "2i", 0.1422, 0.4008, 0.3013], ["C", "2i", 0.2982, 0.8484, 0.3485], ["C", "2i", 0.3767, 0.5978, 0.8857], ["C", "2i", 0.429, 0.1364, 0.1066], ["C", "2i", 0.4561, 0.6867, 0.0067], ["C", "2i", 0.4443, 0.1789, 0.9895], ["C", "2i", 0.4892, 0.7695, 0.7757], ["H", "2i", 0.0637, 0.9742, 0.6923], ["H", "2i", 0.0437, 0.3454, 0.0899], ["H", "2i", 0.0854, 0.8995, 0.9093], ["H", "2i", 0.1034, 0.2032, 0.5173], ["H", "2i", 0.1993, 0.5087, 0.3073], ["H", "2i", 0.292, 0.4925, 0.8743], ["H", "2i", 0.3496, 0.0332, 0.1082], ["H", "2i", 0.378, 0.1089, 0.8953], ["H", "2i", 0.4374, 0.6514, 0.096], ["H", "2i", 0.4981, 0.7953, 0.6809], ["O", "2i", 0.0672, 0.644, 0.1599], ["O", "2i", 0.0872, 0.8735, 0.1209], ["O", "2i", 0.1149, 0.2141, 0.7289], ["N", "2i", 0.1571, 0.3577, 0.4154], ["N", "2i", 0.3967, 0.6405, 0.7743], ["S", "2i", 0.0564, 0.7794, 0.209], ["Br", "2i", 0.2789, 0.498, 0.593], ["F", "2i", 0.304, 0.7686, 0.4382], ["F", "2i", 0.3019, 0.9717, 0.4099], ["F", "2i", 0.4758, 0.86, 0.3074]], "relaxed_in": "r²SCAN+rVV10", "starting_structure": "a measured one from the Crystallography Open Database"}, "values": {"filled_shells": {"C 2p": {"electrons_per_atom": 2.7, "centre_eV": -4.7, "lower_mark_eV": -9.7, "upper_mark_eV": -0.9}, "H 1s": {"electrons_per_atom": 0.7, "centre_eV": -5.51, "lower_mark_eV": -9.8, "upper_mark_eV": -2.9}, "O 2p": {"electrons_per_atom": 4.8, "centre_eV": -2.37, "lower_mark_eV": -5.9, "upper_mark_eV": -0.3}, "N 2p": {"electrons_per_atom": 3.3, "centre_eV": -4.75, "lower_mark_eV": -10.0, "upper_mark_eV": -0.9}, "S 3p": {"electrons_per_atom": 1.4, "centre_eV": -5.67, "lower_mark_eV": -9.6, "upper_mark_eV": -4.0}, "Br 4p": {"electrons_per_atom": 4.8, "centre_eV": -1.59, "lower_mark_eV": -5.6, "upper_mark_eV": -0.5}, "F 2p": {"electrons_per_atom": 5.1, "centre_eV": -5.63, "lower_mark_eV": -9.0, "upper_mark_eV": -3.8}}, "shares_within_0.3_eV_of_the_valence_band_top_percent": {"O 2p": 96, "C 2p": 2, "Br 4p": 1, "the rest": 1}, "shares_within_0.3_eV_of_the_conduction_band_bottom_percent": {"C 2p": 71, "N 2p": 23, "Br 4p": 1, "the rest": 5}, "shares_of_the_highest_filled_state_percent": {"O 2p": 95, "C 2p": 3, "Br 4p": 1, "N 2p": 1, "the rest": 1}, "shares_of_the_lowest_empty_state_percent": {"C 2p": 72, "N 2p": 22, "the rest": 5}}, "ground_state": {"method": "r²SCAN+rVV10", "program": "our DFT code", "energy_above_hull_meV_per_atom": 330, "magnetic_order": "none"}, "notes_on_the_results": {"notes": ["What a shell has below the lowest energy that is counted, as in the 2s bands of N, O and F, is left out, so its count can be short. That limit may run through a band here, so the marks and centres of N 2p may depend on it."]}, "run_times": {"this_property": ["Our DFT code, r²SCAN+rVV10 single point with density of states (62 atoms, 36 k-points, 324-point k-mesh for the density of states): 3.2 min on 16 vCPUs (AMD EPYC)."]}}